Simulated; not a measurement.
{"formula": "TlInSe2", "space_group": "I4/mcm", "property": "an insulator's quasiparticle gap, as photoemission measures it", "method": {"name": "G₀W₀, starting from the crystal as relaxed in r²SCAN+rVV10", "program": "dft", "settings": {"start": "HSE06"}, "as_run": ["G₀W₀ from HSE06, by the DFT code, on the structure that r²SCAN+rVV10 relaxed in the DFT code, with the screening's full dependence on frequency and without spin–orbit coupling or phonons."], "by_quantity": ["band gap, least direct gap: G₀W₀ from HSE06"], "in_general": "One step of many-body perturbation theory corrects a starting functional's band edges for screened exchange and correlation. Excitons, phonons and spin–orbit coupling, which usually lower absorption edges, are left out. Started from r²SCAN it averaged 0.1 eV above 24 simple solids' measured gaps, and started from HSE06 0.3, scattering by 0.2. From r²SCAN, shallow filled d levels left gaps too narrow, by 1.4 eV in CuCl and 0.5 in ZnO, probably partly because our basis is incomplete. The DFT code calculates the quasiparticle levels. Our own scripts extrapolate them in plane waves and k-points, interpolate the corrections onto the crystal's denser bands, and for heavy atoms may estimate spin–orbit coupling from its effect in r²SCAN."}, "notes": ["G₀W₀ from HSE06, by the DFT code, on the structure that r²SCAN+rVV10 relaxed in the DFT code, with the screening's full dependence on frequency and without spin–orbit coupling or phonons."], "values": {"band_gap_by_G₀W₀_from_HSE06_in_eV": 1.64, "least_direct_gap_by_G₀W₀_from_HSE06_in_eV": 1.64, "excess_of_the_least_direct_gap_over_the_band_gap_by_G₀W₀_from_HSE06_in_eV": 0}, "structure": {"cell": {"a": 8.06, "c": 6.859}, "sites": [["Tl", "4a", 0, 0, 0.25], ["In", "4b", 0, 0.5, 0.25], ["Se", "8h", 0.1736, 0.6736, 0]], "relaxed_in": "r²SCAN+rVV10", "starting_structure": "a measured one from the Crystallography Open Database"}, "notes_on_the_results": {"notes": ["Band gap by G₀W₀: 1.64 eV, direct, at the zone-boundary point k = (1, 0, 0). Here k is in the reciprocal axes of the conventional cell.", "In HSE06, G₀W₀'s two edge states lie 1.10 eV apart. With bare exact exchange in place of HSE06's exchange and correlation they would lie 5.5 eV apart, so screening takes back 3.8 eV. The quasiparticles' weights Z are 0.79 at the top and 0.82 at the bottom.", "Convergence: 64 k-points, with the screening and the empty bands cut off at 100 eV, give an unconverged 1.41 eV. Extrapolating the mesh, from 32 and 64 points, changes that by −0.02 eV. Extrapolating the basis, by runs with harder PAW files and cutoffs of up to 260 eV on a coarser mesh, from r²SCAN, and by a remainder that is fitted to higher cutoffs in small cells, changes it by +0.25 eV. The numerical error is about ±0.06 eV, mostly from the basis.", "Spin–orbit coupling narrows r²SCAN's gap by 0.22 eV."], "on_the_method": {"caveats": ["The numerical error is about ±0.06 eV, mostly from the basis."], "uncertainty_of_the_calculation": {"band gap": "0.06 eV"}}}, "run_times": {"this_calculation": ["G₀W₀@HSE06 quasiparticle energies with their ground state, 2 runs (8 atoms, 564 bands, 100 eV screening cutoff): 2.9 min (32 k-points) and 5.6 min (4×4×4 k-mesh) on 16 vCPUs (AMD EPYC).", "G₀W₀@r²SCAN quasiparticle energies with their ground state, 3 runs (8 atoms, 4 k-points): from 44 s (564 bands, 100 eV screening cutoff) to 4.7 min (1,146 bands, 165 eV screening cutoff) on 4 vCPUs (Intel Xeon), summing to 7.0 min.", "G₀W₀@r²SCAN quasiparticle energies with their ground state (8 atoms, 4 k-points, 2,195 bands, 260 eV screening cutoff): 7.6 min on 16 vCPUs (AMD EPYC).", "r²SCAN single point, 2 runs (8 atoms): 8 s (45 k-points) and 11 s (192 k-points) on 4 vCPUs (Intel Xeon).", "r²SCAN single point with band energies, 2 runs (8 atoms, 5×5×5 k-mesh): 7 s (bands at 3 k-points) and 16 s (bands at 59 k-points) on 4 vCPUs (Intel Xeon).", "r²SCAN+SOC single point with band energies (8 atoms, 4×4×4 k-mesh, with a search for the band edges over many further k-points): 42 s on 16 vCPUs (AMD EPYC).", "Together these used 5.0 vCPU-hours."]}}